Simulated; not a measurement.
{"formula": "C18H13ClN2O2", "space_group": "P-1", "property": "electric field gradients and quadrupole couplings", "method": {"name": "r²SCAN+rVV10", "program": "dft", "known_error": "In our tests on 74 crystals, 83 quadrupole couplings of various elements lay typically 10% from the measured ones, and within 25% four times in five, though small ones can be far off."}, "notes": ["The gradients are for atoms at rest. Vzz is the tensor's principal value of largest size. A coupling is the size of eQVzz/h, for the isotope's tabulated quadrupole moment Q (Stone, IAEA, INDC(NDS)-0833, 2021). A site's number counts its element's sites in the structure's order.", "Our tests had no ²H, and no ¹⁴N in a molecule. Where water or a CH₃, NH₃ or NH₄ group turns, a measured coupling is an average, and can be far smaller."], "caution": "Some of these results are doubtful; see the notes after them.", "structure": {"cell": {"a": 8.578, "b": 9.059, "c": 9.286, "alpha": 80.34, "beta": 89.93, "gamma": 76.97}, "sites": [["C", "2i", 0.0202, 0.2317, 0.3468], ["C", "2i", 0.0431, 0.4845, 0.7222], ["C", "2i", 0.048, 0.3659, 0.2652], ["C", "2i", 0.1024, 0.6461, 0.0867], ["C", "2i", 0.1236, 0.227, 0.7706], ["C", "2i", 0.1133, 0.0889, 0.3276], ["C", "2i", 0.1487, 0.0708, 0.8237], ["C", "2i", 0.1695, 0.3595, 0.1611], ["C", "2i", 0.1972, 0.4938, 0.0729], ["C", "2i", 0.2139, 0.2851, 0.6582], ["C", "2i", 0.233, 0.0795, 0.2282], ["C", "2i", 0.264, 0.2136, 0.1433], ["C", "2i", 0.269, 0.9754, 0.7601], ["C", "2i", 0.3139, 0.4829, 0.9693], ["C", "2i", 0.3347, 0.1901, 0.595], ["C", "2i", 0.3603, 0.0337, 0.6489], ["C", "2i", 0.3844, 0.2081, 0.0396], ["C", "2i", 0.4084, 0.3395, 0.9531], ["H", "2i", 0.0739, 0.762, 0.5745], ["H", "2i", 0.0795, 0.0251, 0.9095], ["H", "2i", 0.0917, 0.9839, 0.3904], ["H", "2i", 0.2019, 0.5191, 0.5512], ["H", "2i", 0.2931, 0.8524, 0.7976], ["H", "2i", 0.3036, 0.9674, 0.2146], ["H", "2i", 0.3323, 0.5857, 0.8996], ["H", "2i", 0.4032, 0.2367, 0.5078], ["H", "2i", 0.4064, 0.6553, 0.5945], ["H", "2i", 0.4529, 0.9528, 0.6048], ["H", "2i", 0.4581, 0.0969, 0.0287], ["H", "2i", 0.4486, 0.454, 0.3235], ["H", "2i", 0.4998, 0.3329, 0.872], ["O", "2i", 0.1175, 0.7674, 0.017], ["O", "2i", 0.4711, 0.6391, 0.6845], ["N", "2i", 0.0191, 0.355, 0.8094], ["N", "2i", 0.1593, 0.4437, 0.6313], ["Cl", "2i", 0.2815, 0.6609, 0.3881]], "relaxed_in": "r²SCAN+rVV10", "starting_structure": "a measured one from the Crystallography Open Database"}, "values": {"sites": {"C1": {"Vzz_1e21_V_per_m2": 3.62, "asymmetry": 0.17}, "C2": {"Vzz_1e21_V_per_m2": -2.28, "asymmetry": 0.33}, "C3": {"Vzz_1e21_V_per_m2": -1.65, "asymmetry": 0.74}, "C4": {"Vzz_1e21_V_per_m2": -3.4, "asymmetry": 0.73}, "C5": {"Vzz_1e21_V_per_m2": -2.84, "asymmetry": 0.52}, "C6": {"Vzz_1e21_V_per_m2": 3.12, "asymmetry": 0.14}, "C7": {"Vzz_1e21_V_per_m2": 2.81, "asymmetry": 0.51}, "C8": {"Vzz_1e21_V_per_m2": 2.67, "asymmetry": 0.14}, "C9": {"Vzz_1e21_V_per_m2": 1.68, "asymmetry": 0.82}, "C10": {"Vzz_1e21_V_per_m2": -2.79, "asymmetry": 0.26}, "C11": {"Vzz_1e21_V_per_m2": 3.72, "asymmetry": 0.18}, "C12": {"Vzz_1e21_V_per_m2": 2.76, "asymmetry": 0.16}, "C13": {"Vzz_1e21_V_per_m2": 3.18, "asymmetry": 0.11}, "C14": {"Vzz_1e21_V_per_m2": 4.16, "asymmetry": 0.17}, "C15": {"Vzz_1e21_V_per_m2": 2.58, "asymmetry": 0.45}, "C16": {"Vzz_1e21_V_per_m2": 3.02, "asymmetry": 0.05}, "C17": {"Vzz_1e21_V_per_m2": 3.62, "asymmetry": 0.23}, "C18": {"Vzz_1e21_V_per_m2": 3.12, "asymmetry": 0.09}, "H1": {"Vzz_1e21_V_per_m2": 2.68, "asymmetry": 0.08, "isotope": "2H", "quadrupole_coupling_size_MHz": 0.185, "highest_NQR_line_MHz": 0.142}, "H2": {"Vzz_1e21_V_per_m2": 2.95, "asymmetry": 0.03, "isotope": "2H", "quadrupole_coupling_size_MHz": 0.204, "highest_NQR_line_MHz": 0.154}, "H3": {"Vzz_1e21_V_per_m2": 2.88, "asymmetry": 0.05, "isotope": "2H", "quadrupole_coupling_size_MHz": 0.199, "highest_NQR_line_MHz": 0.152}, "H4": {"Vzz_1e21_V_per_m2": 2.33, "asymmetry": 0.19, "isotope": "2H", "quadrupole_coupling_size_MHz": 0.161, "highest_NQR_line_MHz": 0.128}, "H5": {"Vzz_1e21_V_per_m2": 2.86, "asymmetry": 0.03, "isotope": "2H", "quadrupole_coupling_size_MHz": 0.198, "highest_NQR_line_MHz": 0.15}, "H6": {"Vzz_1e21_V_per_m2": 2.8, "asymmetry": 0.05, "isotope": "2H", "quadrupole_coupling_size_MHz": 0.194, "highest_NQR_line_MHz": 0.148}, "H7": {"Vzz_1e21_V_per_m2": 2.75, "asymmetry": 0.02, "isotope": "2H", "quadrupole_coupling_size_MHz": 0.19, "highest_NQR_line_MHz": 0.143}, "H8": {"Vzz_1e21_V_per_m2": 2.74, "asymmetry": 0.08, "isotope": "2H", "quadrupole_coupling_size_MHz": 0.189, "highest_NQR_line_MHz": 0.146}, "H9": {"Vzz_1e21_V_per_m2": 3.75, "asymmetry": 0.11, "isotope": "2H", "quadrupole_coupling_size_MHz": 0.259, "highest_NQR_line_MHz": 0.202}, "H10": {"Vzz_1e21_V_per_m2": 2.91, "asymmetry": 0.05, "isotope": "2H", "quadrupole_coupling_size_MHz": 0.201, "highest_NQR_line_MHz": 0.153}, "H11": {"Vzz_1e21_V_per_m2": 2.96, "asymmetry": 0.06, "isotope": "2H", "quadrupole_coupling_size_MHz": 0.204, "highest_NQR_line_MHz": 0.156}, "H12": {"Vzz_1e21_V_per_m2": 3.84, "asymmetry": 0.11, "isotope": "2H", "quadrupole_coupling_size_MHz": 0.265, "highest_NQR_line_MHz": 0.207}, "H13": {"Vzz_1e21_V_per_m2": 2.78, "asymmetry": 0.06, "isotope": "2H", "quadrupole_coupling_size_MHz": 0.192, "highest_NQR_line_MHz": 0.147}, "O1": {"Vzz_1e21_V_per_m2": -15.9, "asymmetry": 0.03, "isotope": "17O", "quadrupole_coupling_size_MHz": 9.82, "highest_NQR_line_MHz": 2.95}, "O2": {"Vzz_1e21_V_per_m2": -14.1, "asymmetry": 0.83, "isotope": "17O", "quadrupole_coupling_size_MHz": 8.74, "highest_NQR_line_MHz": 2.38}, "N1": {"Vzz_1e21_V_per_m2": -5.44, "asymmetry": 0.16, "isotope": "14N", "quadrupole_coupling_size_MHz": 2.69, "highest_NQR_line_MHz": 2.13}, "N2": {"Vzz_1e21_V_per_m2": -4.37, "asymmetry": 0.78, "isotope": "14N", "quadrupole_coupling_size_MHz": 2.16, "highest_NQR_line_MHz": 2.04}, "Cl": {"Vzz_1e21_V_per_m2": 2.13, "asymmetry": 0.9, "Vzz_axis": "at 24° to the line to its nearest atom, an H", "isotope": "35Cl", "quadrupole_coupling_size_MHz": 4.2, "highest_NQR_line_MHz": 2.37}}}, "ground_state": {"method": "r²SCAN+rVV10", "program": "dft", "energy_above_hull_meV_per_atom": 179, "magnetic_order": "none"}, "notes_on_the_results": {"notes": ["By Löwdin's projections, Cl's p orbital along the axis of Vzz holds 1.86 electrons, and the two across it 1.91 each on average. These counts move charge from anions to cations, so they compare only between sites with like neighbours, and to about 0.03 electron. In our tests an imbalance of under 0.2 electron followed the gradient poorly.", "Where the asymmetry is near 1, Vzz's sign and axis say little.", "The remaining notes are on the crystal's structure and ground state.", "In our tests on crystals of molecules, so narrow a gap in r²SCAN+rVV10 was typically 25 to 40% narrower than HSE06's, which may itself be too narrow."]}, "run_times": {"this_property": ["r²SCAN+rVV10 single point with electric field gradients (72 atoms, 60 k-points): 33 s on 16 vCPUs (AMD EPYC).", "r²SCAN+rVV10 single point (72 atoms, 60 k-points): 41 s on 16 vCPUs (AMD EPYC).", "Together these used 20 vCPU-minutes."]}}